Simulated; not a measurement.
{"formula": "FePO4·2H2O", "space_group": "P2_1/c", "property": "refractive index and optical absorption", "method": {"name": "r²SCAN+U by independent particles, moved to HSE06's gap, without excitons, local fields, phonons or spin–orbit coupling", "program": "dft", "known_error": "We have no test on magnets, and in our tests on 54 other crystals with direct gaps over 1.2 eV, it missed the refractive index measured below the gap by 3% on average."}, "notes": ["In a magnet one shift for all transitions is crude, and those within an ion's own shell, which colour many such crystals, are missing.", "The onsets share the error of HSE06's gap. In our tests on 44 magnetic insulators of 3d metals, HSE06 missed the measured gap, mostly an edge of absorption, by 0.7 eV on average, and was usually too wide.", "Coordinates of k are in the reciprocal axes of the conventional cell.", "The remaining notes are on the crystal's structure and ground state.", "In our tests on oxides, the gap in r²SCAN with a U missed measured ones by 0.5 eV on average, and was about as often too wide as too narrow.", "r²SCAN+U can choose the wrong magnetic order, or give one to a crystal that really has none."], "caution": "The crystal's structure or ground state is in some doubt; see the notes after the results.", "structure": {"cell": {"a": 5.26, "b": 10.019, "c": 9.917, "beta": 119.45}, "sites": [["Fe", "4e", 0.1245, 0.1749, 0.2097], ["H", "4e", 0.0898, 0.0372, 0.7471], ["H", "4e", 0.3483, 0.1567, 0.519], ["H", "4e", 0.3618, 0.5582, 0.2958], ["H", "4e", 0.4072, 0.6846, 0.0239], ["P", "4e", 0.2625, 0.6432, 0.673], ["O", "4e", 0.0591, 0.6721, 0.7402], ["O", "4e", 0.1438, 0.7081, 0.5124], ["O", "4e", 0.1488, 0.5575, 0.2506], ["O", "4e", 0.2869, 0.0093, 0.1632], ["O", "4e", 0.4036, 0.1398, 0.4399], ["O", "4e", 0.4342, 0.2038, 0.7181]], "relaxed_in": "r²SCAN+U (U = 2.5 eV on Fe)", "starting_structure": "a measured one from the Crystallography Open Database"}, "values": {"refractive_index_at_long_wavelengths": 1.68, "electronic_permittivity": 2.82, "refractive_index_at_589_nm": 1.72, "refractive_index_at_589_nm_by_polarisation": {"nearly perpendicular to the ab plane": 1.69, "along b": 1.73, "at 10° from a": 1.73}, "birefringence_at_long_wavelengths": 0.036, "birefringence_at_589_nm": 0.04, "abbe_number": 24, "onset_of_direct_absorption_at_1_per_μm_eV": 4.1, "onset_above_band_gap_eV": 0.03, "onset_of_direct_absorption_at_10_per_μm_eV": 4.24, "direct_absorption_at_589_nm_per_μm": 0, "efficiency_of_an_ideal_solar_cell_0.5_μm_thick_by_direct_absorption_percent": 0.0}, "measured": ["Measured: refractive index 1.725 (phosphosiderite, at 589 nm, single listed value).", "Measured: refractive index 1.72 (phosphosiderite, at 589 nm, mean index).", "Measured: size of the birefringence 0.046 (phosphosiderite, at 589 nm)."], "ground_state": {"method": "r²SCAN+U", "program": "dft", "energy_above_hull_meV_per_atom": 0, "magnetic_order": "antiferromagnetic"}, "notes_on_the_results": {"notes": ["Every transition is moved up by 1.13 eV, which makes the least direct gap 4.07 eV, as in HSE06. That is also its band gap, to within 0.02 eV.", "The transition across r²SCAN+U's least direct gap, at the zone-boundary point k = (0, 0.5, 0), is weak: its Kane energy 2|p|²/m is 0.08 eV, as a mean over polarisations. That is summed over the 2 transitions within about 0.03 eV of the lowest. No transition at that point up to 3.0 eV higher has a mean Kane energy of 1 eV.", "The polarisations' onsets lie close together: their spread, from where one reaches 1 per μm to where all do, is 0.07 eV.", "Up to 11 eV, the mean ε₂, smoothed, has peaks of 2.6 at 4.5 eV and 1.5 at 5.8 eV.", "The remaining notes are on the crystal's structure and ground state.", "The crystal's relaxation moved far from the starting structure."]}, "run_times": {"this_property": ["HSE06 single point with band energies (48 atoms, 20 k-points, bands at 8 k-points, spin-polarised): 1.9 min on 16 vCPUs (AMD EPYC).", "r²SCAN+U single point with independent-particle optics, 2 runs (48 atoms, 84 k-points, spin-polarised): 2.0 min (1 k-point for the optics, 87 empty bands) and 80 min (133 empty bands) on 16 vCPUs (AMD EPYC).", "Together these used 22 vCPU-hours."]}}